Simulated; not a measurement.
{"conductor": "NiSi2 (fluorite)", "fault": "Si-rich antiphase boundary on (1 1 1), with the vector 1/2[1 0 0]", "series": ["Planar faults in NiSi2 (fluorite)", "The Si-rich antiphase boundary on (1 1 1), with the vector 1/2[1 0 0], in fluorite conductors"], "method_of_the_energies": "Plane-wave PAW DFT in our DFT code, at 0 K, without vibrations or spin–orbit coupling. The periodic cell has 35 atoms, and two faults about 18 Å apart, which an inversion makes alike. r²SCAN relaxed its atoms (to 0.015 eV/Å, on a coarser mesh, and without the program's test for saddles) and its third vector. The energies are single points on a mesh of 944 k-points in the whole zone, in 2 layers along the normal, with a Gaussian smearing of 0.15 eV extrapolated to none, and with the search for lower electronic states on. Those in PBEsol and RPBE are on r²SCAN's structures, scaled evenly to each method's own bulk volume. The plane waves fade out smoothly around 480 eV in r²SCAN, 450 eV in PBEsol and 450 eV in RPBE. The fault's energy is the excess over the perfect crystal, on the same k-points in the plane, so that much of their error cancels. This fault is off the crystal's composition, so its energy depends on the chemical potential of Si. It's given at that of elemental Si, the highest possible, at which the compound needn't be stable. It rises by 1.28 J/m² for each eV by which that potential is lower.", "method_of_the_resistance": "Landauer transmission at zero bias between two semi-infinite perfect crystals, from plane-wave PAW DFT in our DFT code, in r²SCAN, PBEsol and LAK (the meta-GGA of Lebeda, Aschebrock and Kümmel), all on one structure. The junction's potential comes from a slab of 47 atoms, with about 15 Å or more of each crystal, k-points that span 38 Å or more, a Gaussian smearing of 0.1 eV and no search for lower electronic states. The program then solved that slab again with Fermi–Dirac occupations at 300 K, on k-points that it chose for an error of 2% in the resistance (1024 inequivalent ones in r²SCAN, where the table of runs counts the first run's). Each crystal's potential comes from a bulk run of its own. The plane waves fade out smoothly around 480 eV in r²SCAN, 360 eV in PBEsol and 570 eV in LAK. The conductance per area, G, is averaged over the electrons' energies at 300 K, with the atoms at rest, and is summed over 1,690 inequivalent k-points in r²SCAN, which the program refined. With G₁ and G₂ the perfect crystals' ballistic conductances, the specific resistance is 1/G − (1/G₁ + 1/G₂)/2, a formula that takes the arriving electrons' directions to be randomised. 1 fΩ m² is 10⁻¹⁵ Ω m². The junction is one fault of the periodic cell, cut midway to the next on each side, and not relaxed again.", "structure_found_by": "The crystal above a plane was moved by the vector, which has a part along the normal, so that atomic layers are missing or doubled there. The plane's place was chosen to leave it Si-rich. r²SCAN relaxed that from a shaken start, in its smallest repeat. So it's the sharp fault, with no search for a wider or rebuilt one.", "tests": "For four faults in Cu, Ru and NiAl, a cell about 1.5 times as long, on finer meshes, changed the energy by under 1% and the resistance by under 3%. On 15 ordered grain boundaries in 11 conductors, 25 Å of each crystal in the slab changed the resistance by at most 0.5%. As a second code, SIESTA with TBtrans repeated 21 of our smaller general boundaries and faults in PBEsol, on the same structures and by the same formula. Of those, 9 had guests, and all were drawn at random. Our DFT code's whole resistance differed from SIESTA's by a median 0.9%, and by at most 19%.", "lab_check": "We found no usable measurement of the resistance of a boundary or fault in such a compound. On elemental metals' clean boundaries this method missed its lab check, as in earlier studies, since real polycrystals resisted up to several times as much. These energies haven't been compared with measurements.", "geometry": {"r²SCAN_lattice_constants_A": [5.386, 5.386, 5.386], "further_slide_as_it_relaxed_A": 0.1, "Si_atoms_beyond_the_formula's_per_nm2": 8.0}, "energy_at_the_chemical_potential_of_elemental_Si_J_m2": {"r²SCAN": 1.001, "PBEsol": 0.715, "RPBE": 0.815}, "resistance": {"r²SCAN": {"specific_resistance_fOhm_m2": 1.04, "conductance_per_fOhm_m2": 0.3586, "perfect_crystal's_ballistic_conductance_per_fOhm_m2": 0.571, "percent_of_channels_reflected": 37.2, "program's_estimate_of_the_k_sum's_error_in_the_conductance_percent": 1.1}, "PBEsol": {"specific_resistance_fOhm_m2": 0.949, "conductance_per_fOhm_m2": 0.3881, "perfect_crystal's_ballistic_conductance_per_fOhm_m2": 0.614, "percent_of_channels_reflected": 36.8, "program's_estimate_of_the_k_sum's_error_in_the_conductance_percent": 1.1}, "LAK": {"specific_resistance_fOhm_m2": 1.09, "conductance_per_fOhm_m2": 0.3448, "perfect_crystal's_ballistic_conductance_per_fOhm_m2": 0.551, "percent_of_channels_reflected": 37.4, "program's_estimate_of_the_k_sum's_error_in_the_conductance_percent": 1.1}}, "its_range_across_methods_as_percent_of_their_mean": 13.3, "resistivity_that_one_such_fault_across_a_line_every_10_nm_would_add_uOhm_cm": {"r²SCAN": 10.4, "PBEsol": 9.49, "LAK": 10.9}, "copper_by_the_same_methods": {"of": "the mean of six asymmetric high-angle grain boundaries", "specific_resistance_fOhm_m2": {"r²SCAN": 0.185, "PBEsol": 0.184, "LAK": 0.19}, "this_one's_over_that": {"r²SCAN": 5.6, "PBEsol": 5.2, "LAK": 5.7}}, "the_fault": {"about": "In r²SCAN, against the perfect crystal with as many atoms, so that the excess volume and the changes in pairs include the change of composition. An atom is disturbed if its dozen or so nearest neighbours lie, as a root mean square, over 0.23 Å from their places on either side, where one of the wrong element counts as missing.", "repeat's_area_A2": 12.6, "excess_volume_A3_per_A2": 0.35, "disturbed_atoms_per_nm2": 39.8, "thickness_of_their_layer_A": 4.5, "change_in_pairs_within_2.51_A_per_nm2": {"Si–Si": 15.9, "Si–Ni": -21.2, "Ni–Ni": 0.0}, "shortest_distances_A": {"Si–Si": {"here": 2.41, "in_the_bulk": 2.69}, "Si–Ni": {"here": 2.28, "in_the_bulk": 2.33}, "Ni–Ni": {"here": 3.79, "in_the_bulk": 3.81}}, "roomiest_hole's_distance_to_its_atoms_A": {"here": 2.33, "in_the_bulk": 2.33}}, "structure": {"repeat_in_the_plane_A": [[3.8085, 0.0, 0.0], [1.9043, 3.2983, 0.0]], "lower_crystal": {"fills_the_heights_below_A": -0.389, "vectors_A": [[-1.9042, 3.2983, 0.0], [-1.9043, -3.2983, 0.0], [0.0, -2.1989, 3.1097]], "atoms_A": [["Ni", 0.0, 0.0, 0.0], ["Si", 0.0, 0.0, 2.332], ["Si", 0.0, 0.0, 6.997]]}, "atoms_between_A": [["Ni", 0.0, 0.0, 0.0], ["Si", 1.905, 1.098, 0.783], ["Si", 0.003, -0.002, 2.33], ["Ni", 1.907, 1.098, 3.116], ["Si", 3.81, 2.198, 3.895], ["Si", 1.91, 1.092, 5.44], ["Ni", 3.801, 2.213, 6.221], ["Si", 1.912, 3.252, 7.068], ["Si", 4.013, 1.91, 8.466], ["Si", 1.991, 1.094, 9.863], ["Ni", 3.847, 2.238, 10.712], ["Si", 0.051, 0.016, 11.491], ["Si", 3.858, 2.218, 13.038], ["Ni", 0.049, 0.018, 13.816], ["Si", 1.953, 1.117, 14.6], ["Si", 0.05, 0.015, 16.15], ["Ni", 1.955, 1.114, 16.93], ["Si", 3.859, 2.214, 17.712]], "upper_crystal": {"fills_the_heights_above_A": 18.487, "vectors_A": [[-1.9042, 3.2983, 0.0], [-1.9043, -3.2983, 0.0], [0.0, -2.1989, 3.1097]], "atoms_A": [["Ni", 3.858, 2.216, 10.712], ["Si", 3.858, 2.216, 13.045], ["Si", 3.858, 2.216, 17.709]]}}, "run_times": ["r²SCAN relaxation of the bulk, in our DFT code (3 atoms): 10 s on 16 vCPUs (AMD EPYC).", "r²SCAN relaxation of the faulted cell, in our DFT code (35 atoms): 15 s on one H200.", "r²SCAN single points of the grains' perfect crystals, in our DFT code (3 atoms): 7 s on one H100.", "r²SCAN single point of the bicrystal, in our DFT code (35 atoms): 27 s on one H200.", "r²SCAN single points of the grains' perfect crystals, in our DFT code (3 atoms): 19 s on one H200.", "PBEsol relaxation of the bulk, in our DFT code, 2 runs (2 to 3 atoms): 7 to 11 s each on one H200.", "PBEsol single point of the bicrystal, in our DFT code (35 atoms): 24 s on one H200.", "PBEsol single points of the grains' perfect crystals, in our DFT code (3 atoms): 12 s on one H200.", "RPBE relaxation of the bulk, in our DFT code, 2 runs (2 to 3 atoms): 6 to 7 s each on one H200.", "RPBE single point of the bicrystal, in our DFT code (35 atoms): 18 s on one H200.", "RPBE single points of the grains' perfect crystals, in our DFT code (3 atoms): 14 s on one H100.", "r²SCAN relaxation of the bulk, in our DFT code (2 atoms): 7 s on one H200.", "r²SCAN single point of elemental Si, in our DFT code (2 atoms): 8 s on one H200.", "PBEsol single point of elemental Si, in our DFT code (2 atoms): 8 s on one H200.", "RPBE single point of elemental Si, in our DFT code (2 atoms): 7 s on one H200.", "r²SCAN transmission in our DFT code (47 atoms): 3,683 s on 32 vCPUs (AMD EPYC).", "PBEsol transmission in our DFT code (47 atoms): 656 s on 32 vCPUs (AMD EPYC).", "LAK transmission in our DFT code (47 atoms): 4,768 s on 32 vCPUs (AMD EPYC)."]}